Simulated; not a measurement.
{"formula": "Ba5AuO", "space_group": "C2/c", "property": "magnetic ground state among collinear orders", "method": {"name": "r²SCAN", "program": "dft", "known_error": "On metals with no moment on V to Ni or in an f shell in our tests, it told rightly whether a magnet has a net moment or is an antiferromagnet in 4 of 7, gave moments to 7 of 18 that have no magnetic order, and made weak magnets' moments several times too large. Its competing phases and elements may have used any of our builds. Put on one zero, their energies agreed within 0.13 meV per atom in nine of ten, but about one magnetic run in fifty ended in another state."}, "notes": ["The moments are spins alone, and a site's is that within a sphere whose radius is about 0.4 of its atom's shortest bond.", "The values with spin–orbit coupling rest on a further run, with no atom moved and the spins started along c. All the others leave it out.", "The polarisation is averaged over about 0.1 eV."], "caution": "Some of these results are doubtful; see the notes after them.", "structure": {"cell": {"a": 12.233, "b": 11.428, "c": 12.099, "beta": 119.88}, "sites": [["Ba", "4e", 0, 0.6651, 0.25], ["Ba", "8f", 0.1012, 0.2867, 0.1615], ["Ba", "8f", 0.1637, 0.0338, 0.4314], ["Au", "4c", 0.25, 0.25, 0], ["O", "4e", 0, 0.1515, 0.25]], "relaxed_in": "r²SCAN", "starting_structure": "a calculated one from the Alexandria database"}, "values": {"magnetic_order": "ferromagnetic", "kind_of_order_is_decided_in_this_method": false, "net_moment_μB_per_formula_unit": 0.25, "magnetisation_T": 0.008, "site_moments_μB": {"Au": -0.03}, "spin_polarisation_at_fermi_level_percent": 16, "with_spin_orbit": {"net_spin_moment_μB_per_formula_unit": 0.24}, "without_it_on_the_same_k_points": {"net_spin_moment_μB_per_formula_unit": 0.21}, "list_of_orders": [{"order": "parallel spins", "energy_meV_per_magnetic_atom": 0}, {"order": "no moments", "energy_meV_per_magnetic_atom": 13.6}]}, "ground_state": {"method": "r²SCAN", "program": "dft", "energy_above_hull_meV_per_atom": 36}, "notes_on_the_results": {"notes": ["By their coarse meshes of k-points, the list's energies can be several meV off.", "The magnetic order is undecided, since no order with opposed spins was tried. The values are for parallel spins. DFT often gives a metal weak moments that the real one lacks, so this one's may not be real.", "This is the lowest state found from two collinear starts. The list's distances and energies, per Au, are from rougher runs with fewer k-points, on the structure relaxed from parallel spins. With the two compared states relaxed and with the full k-points, the best other state lies 17.3 meV per Au higher. Most of the moment lies outside the spheres of the atoms that count as magnetic, so these energies aren't couplings between those atoms' spins."]}}